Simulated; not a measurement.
{"formula": "TlNi2SbO6", "space_group": "R3", "property": "refractive index and optical absorption", "method": {"name": "r²SCAN+U by independent particles, moved to HSE06's gap, without excitons, local fields, phonons or spin–orbit coupling", "program": "dft", "known_error": "We have no test on magnets, and in our tests on 54 other crystals with direct gaps over 1.2 eV, it missed the refractive index measured below the gap by 3% on average."}, "notes": ["In a magnet one shift for all transitions is crude, and those within an ion's own shell, which colour many such crystals, are missing. If p, d or f levels of Tl and Sb form a band edge, spin–orbit coupling mixes them, which can brighten a weak or forbidden transition, though not one that parity forbids, and can shrink the spread between polarisations.", "The onsets share the error of HSE06's gap. In our tests on 44 magnetic insulators of 3d metals, HSE06 missed the measured gap, mostly an edge of absorption, by 0.7 eV on average, and was usually too wide.", "The remaining notes are on the crystal's structure and ground state.", "In our tests on oxides of divalent Mn or Ni, the gap in r²SCAN with a U was mostly too narrow, by up to 1.8 eV.", "r²SCAN+U can choose the wrong magnetic order, or give one to a crystal that really has none."], "caution": "Some of these results are doubtful; see the notes after them.", "values": {"refractive_index_at_long_wavelengths": 2.2, "electronic_permittivity": 4.84, "refractive_index_at_589_nm": 2.34, "refractive_index_at_589_nm_by_polarisation": {"across c": 2.37, "along c": 2.29}, "birefringence_at_long_wavelengths": 0.064, "birefringence_at_589_nm": 0.082, "abbe_number": null, "onset_of_direct_absorption_at_1_per_μm_eV": 2.36, "onset_above_band_gap_eV": 0.43, "onset_of_direct_absorption_at_10_per_μm_eV": 3.47, "direct_absorption_at_589_nm_per_μm": 0.31, "efficiency_of_an_ideal_solar_cell_0.5_μm_thick_by_direct_absorption_percent": 13.6}, "structure": {"cell": {"a": 5.292, "c": 14.149}, "sites": [["Tl", "3a", 0, 0, 0], ["Ni", "3a", 0, 0, 0.2122], ["Ni", "3a", 0, 0, 0.7218], ["Sb", "3a", 0, 0, 0.5172], ["O", "9b", 0.0067, 0.323, 0.1222], ["O", "9b", 0.0665, 0.7008, 0.2812]], "relaxed_in": "r²SCAN+U (U = 2.4 eV on Ni)", "starting_structure": "a calculated one from the Alexandria database"}, "ground_state": {"method": "r²SCAN+U", "program": "dft", "energy_above_hull_meV_per_atom": 10, "magnetic_order": "ferrimagnetic"}, "notes_on_the_results": {"notes": ["Every transition is moved up by 0.86 eV, which makes the least direct gap 2.01 eV, as in HSE06. The band gap in HSE06 is 1.93 eV, and without phonons nothing is absorbed between the two.", "The transition across r²SCAN+U's least direct gap, at Γ, is weak: its Kane energy 2|p|²/m is 0.33 eV, as a mean over polarisations (0.50 across c and 0.00 along c). That is summed over the 2 transitions within about 0.03 eV of the lowest. The first transition at that point whose mean Kane energy is 1 eV or more lies 0.67 eV higher.", "Direct absorption that is under 1 per μm, but can still matter in a thick piece, begins at the least direct gap of 2.01 eV.", "Some polarisation reaches 1 per μm at 2.29 eV, and at 2.52 eV all of them do, a spread of 0.23 eV. By axis, it is first reached at 2.29 eV across c and 2.52 eV along c.", "Up to 9 eV, the mean ε₂, smoothed by 0.1 eV, has a peak of 4.0 at 5.1 eV.", "Light of 589 nm lies above the direct gap, so the index there is the real part of a complex one, which we haven't tested and which can change fast with the wavelength. The mean index rises by 0.1111 from 656 to 486 nm, for an Abbe number of 12.1, which doesn't count, since the crystal absorbs at or near those wavelengths.", "Sunlight (AM1.5G) offers 16.3 mA/cm² above the band gap of 1.93 eV, of which a film 500 nm thick on a mirror, with no reflection at its front, absorbs 9.2 by direct transitions. With only the radiative loss of a perfect absorber with that gap, a film's efficiency would be 13.6%.", "The remaining notes are on the crystal's structure and ground state.", "Its opposed Ni moments are equal, as in an antiferromagnet, and it counts as ferrimagnetic only because no symmetry relates their sites."]}, "run_times": {"this_property": ["HSE06 single point with band energies (10 atoms, 4×4×4 k-mesh, bands at 2 k-points, spin-polarised): 42 s on 16 vCPUs (AMD EPYC).", "r²SCAN+U single point with independent-particle optics (10 atoms, 7×7×7 k-mesh, 87 bands, k·p interpolation between the k-points, spin-polarised): 1.9 min on 4 vCPUs (Intel Xeon).", "r²SCAN+U single point with independent-particle optics (10 atoms, 7×7×7 k-mesh, 1 k-point for the optics, 24 empty bands, spin-polarised): 1.9 min on 4 vCPUs (Intel Xeon).", "Together these used 27 vCPU-minutes."]}}